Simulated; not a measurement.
{"formula": "RbCl", "space_group": "Fm-3m", "property": "a U for most anions' p and metals' d shells, and the gap", "method": {"name": "ACBN0, starting from the crystal as relaxed in r²SCAN+rVV10", "program": "Octopus 16.4; Quantum ESPRESSO 7.5", "run_in": "PBEsol+U by ACBN0", "as_run": ["Octopus calculated a U, less its J, for each shell below, from its own orbitals and occupations by ACBN0, self-consistently in PBEsol, without spin or spin–orbit coupling and with no atom moved."], "by_quantity": ["band gap: PBEsol with ACBN0's U's"], "in_general": "ACBN0 gives most anions' p shells and most metals' filled or filling d shells a U, from their Hartree–Fock energy, self-consistently in PBEsol without spin–orbit coupling. Its orbitals aren't orthogonalised, which can change gaps by 1 eV. A magnet starts from its ground state's order, and its orbitals' states aren't searched. On 67 crystals, four magnetic, our tests missed measured gaps by 0.5 eV on average, and by up to 2.4. Octopus calculates the U's and the bands, and Quantum ESPRESSO checks the gap with the same U's. Our own scripts read the gaps from them."}, "notes": ["Octopus calculated a U, less its J, for each shell below, from its own orbitals and occupations by ACBN0, self-consistently in PBEsol, without spin or spin–orbit coupling and with no atom moved.", "Hubbard U: Cl 3p 6.15 eV. No other shell gets one. A state counts towards a U by its share on that shell, so the U is smaller, often by half, where the shell's band mixes with another.", "The band edges were sought on the k-mesh, and at the ground state's own edges and nearest valleys."], "structure": {"cell": {"a": 6.547}, "sites": [["Rb", "4a", 0, 0, 0], ["Cl", "4b", 0.5, 0.5, 0.5]], "relaxed_in": "r²SCAN+rVV10", "starting_structure": "a measured one from the Crystallography Open Database"}, "values": {"band_gap_by_ACBN0_in_eV": 7.5, "mean_U_of_the_most_electronegative_anion's_p_shell_by_ACBN0_in_eV": 6.1}, "notes_on_the_results": {"notes": ["Band gap: those U's give 7.50 eV (Quantum ESPRESSO, which checks it, gives 7.47 eV). It is direct. In plain PBEsol, on the same structure, the gap is 4.89 eV."]}, "run_times": {"this_calculation": ["Octopus, PBEsol ACBN0 self-consistent DFT+U ground state with a second run without U (2 atoms, 4×4×4 k-mesh, 28×28×28 real-space grid): 69 s on 16 vCPUs (AMD EPYC)."]}}